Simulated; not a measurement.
{"formula": "K2PuSnBr8", "space_group": "P2/m", "property": "effective masses", "method": {"name": "r²SCAN+rVV10 without spin–orbit coupling or phonons, as the bare bands' conductivity masses, averaged over each edge's carriers at 300 K", "program": "The DFT code and BoltzTraP2 26.3.1"}, "notes": ["A carrier's mass is the harmonic mean over directions.", "The distance to the next band is the least at one k-point, among the states within 0.1 eV of the edge.", "The moments are held in their order, which a real crystal may have lost at 300 K. Another order, even of nearly the same energy, can halve or double a heavy mass.", "In reality an actinide's 5f bands are much changed by spin–orbit coupling and by correlation, which are left out, so the figures for any edge that is made of them are only a rough guide.", "The remaining notes are on the crystal's structure and ground state.", "A partly filled 5f shell has several states in r²SCAN, and a calculation can end in one that is up to 0.1 eV per atom above the lowest, with another gap and another ranking of the magnetic orders.", "r²SCAN puts the filled 5f levels of plutonium too high and the empty ones too low, so the real gap may be much wider than r²SCAN's, as it was by 1.5 to 2 eV in our tests of three dioxides.", "r²SCAN+rVV10 can choose the wrong magnetic order, or give one to a crystal that really has none."], "caution": "Some of these results are doubtful; see the notes after them.", "structure": {"cell": {"a": 6.777, "b": 8.805, "c": 7.322, "beta": 91.42}, "sites": [["K", "2i", 0, 0.2533, 0], ["Pu", "1g", 0.5, 0, 0.5], ["Sn", "1h", 0.5, 0.5, 0.5], ["Br", "2m", 0.2829, 0, 0.1751], ["Br", "2n", 0.2842, 0.5, 0.1741], ["Br", "4o", 0.2623, 0.2429, 0.6246]], "relaxed_in": "r²SCAN+rVV10", "starting_structure": "a calculated one from the Alexandria database"}, "values": {"electron_mass_mₑ": 3.4, "electron_masses_by_direction_mₑ": {"along b": 1.4, "at 4° from [101]": 11, "at 9° from [10−1]": 20}, "electron_density_of_states_mass_mₑ": 7.5, "effective_density_of_conduction_states_at_300_K_per_cm3": 5.1e+20, "distance_to_the_next_conduction_band_of_its_spin_eV": 0.06, "hole_mass_mₑ": 3.7, "hole_masses_by_direction_mₑ": {"along b": 2.0, "at 5° from [101]": 4.2, "along [10−1]": 19}, "hole_density_of_states_mass_mₑ": 5.3, "effective_density_of_valence_states_at_300_K_per_cm3": 3.1e+20, "distance_to_the_next_valence_band_of_its_spin_eV": 0.0}, "ground_state": {"method": "r²SCAN+rVV10", "program": "dft", "energy_above_hull_meV_per_atom": 115, "magnetic_order": "antiferromagnetic"}, "notes_on_the_results": {"notes": ["The magnetic cell is twice as large as the crystal's primitive cell. That folds the bands, so the next band can be the same one, brought from another wavevector.", "The remaining notes are on the crystal's structure and ground state.", "The ground state's moments on plutonium are the spins alone, without the orbital moments that spin–orbit coupling brings. The real moments on plutonium, and their order, may be quite different, or they may vanish."], "on_the_method": {"known_error": "We have no test on magnets or on bands as narrow as its electrons' and holes', whose masses depend strongly on the functional, and whose real carriers often hop as small polarons."}}, "run_times": {"this_property": ["r²SCAN+rVV10 single point with band energies, 6 runs (24 atoms, 120 k-points, spin-polarised): from 3.2 min (bands at 174 k-points) to 13 min (bands at 320 k-points) on 16 vCPUs, summing to 43 min.", "BoltzTraP2, band interpolation and Boltzmann transport (24 atoms, 10 bands, 431 irreducible k-points): 4 s on 4 vCPUs (Intel Xeon).", "Together these used 11 vCPU-hours."]}}